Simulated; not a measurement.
{"formula": "Li4FePtO6", "space_group": "C2", "property": "magnetic ground state among collinear orders", "method": {"name": "r²SCAN+U (U = 2.5 eV on Fe)", "program": "dft", "known_error": "On oxides and halides with a U in our tests, it told rightly whether a magnet has a net moment or is an antiferromagnet in 158 of 184, missed measured ordered moments by 0.3 μB on average, and gave an order to 10 of 11 that really have none. Its competing phases and elements may have used any of our builds. Put on one zero, their energies agreed within 0.13 meV per atom in nine of ten, but about one magnetic run in fifty ended in another state."}, "notes": ["The moments are spins alone, and a site's is that within a sphere whose radius is about 0.4 of its atom's shortest bond.", "A label such as O3 counts that element's sites, in the structure's order.", "The values with spin–orbit coupling rest on a further run, with no atom moved and the spins started along c. All the others leave it out.", "The polarisation is averaged over about 0.1 eV."], "caution": "Some of these results are doubtful; see the notes after them.", "values": {"magnetic_order": "ferromagnetic", "kind_of_order_is_decided_in_this_method": true, "net_moment_μB_per_formula_unit": 4.0, "magnetisation_T": 0.44, "site_moments_μB": {"Fe": 3.78, "Pt": -0.17, "O3": 0.04}, "spin_polarisation_at_fermi_level_percent": 100, "whole_band_gap_of_the_insulating_spin_eV": 2.3, "with_spin_orbit": {"sizes_of_spin_moments_μB": {"Fe": 3.8, "Pt": 0.15}, "net_spin_moment_μB_per_formula_unit": 4.11}, "without_it_on_the_same_k_points": {"sizes_of_spin_moments_μB": {"Fe": 3.78, "Pt": 0.17}, "net_spin_moment_μB_per_formula_unit": 4.0}, "list_of_orders": [{"order": "parallel spins", "energy_meV_per_magnetic_atom": 0}, {"order": "spins opposed in all of the Fe–Fe pairs at 5.06 Å, 2/3 at 5.10 Å and none at 5.84 Å", "energy_meV_per_magnetic_atom": 13.2}, {"order": "spins opposed in none of the Fe–Fe pairs at 5.06 Å, 2/3 at 5.10 Å and none at 5.84 Å", "energy_meV_per_magnetic_atom": 15.0}, {"order": "spins opposed in half of the Fe–Fe pairs at 5.06 Å, 2/3 at 5.10 Å and half at 5.84 Å", "energy_meV_per_magnetic_atom": 30}]}, "structure": {"cell": {"a": 5.093, "b": 8.829, "c": 5.061, "beta": 109.78}, "sites": [["Li", "2a", 0, 0, 0], ["Li", "2a", 0, 0.322, 0], ["Li", "2a", 0, 0.6632, 0], ["Li", "2b", 0, 0.1615, 0.5], ["Fe", "2b", 0, 0.4931, 0.5], ["Pt", "2b", 0, 0.8274, 0.5], ["O", "4c", 0.2299, 0.6606, 0.7349], ["O", "4c", 0.2453, 0.487, 0.2698], ["O", "4c", 0.2478, 0.8356, 0.2646]], "relaxed_in": "r²SCAN+U (U = 2.5 eV on Fe)", "starting_structure": "a calculated one from the Open Quantum Materials Database"}, "ground_state": {"method": "r²SCAN+U", "program": "dft", "energy_above_hull_meV_per_atom": 5}, "notes_on_the_results": {"notes": ["By their coarse meshes of k-points, the list's energies can be several meV off.", "This is the lowest state found from 14 collinear starts. The list's distances and energies, per Fe, are from rougher runs with fewer k-points, on the structure relaxed from parallel spins. With the full k-points, and relaxed only where that promised a gain, the best other state lies 13.1 meV per Fe higher. The list leaves out further states, from +39 up.", "The electrons with a U may settle in several states, and this is the lowest that a search found in this cell.", "The ground state's Fermi level lies about 0.3 eV below a gap of about 1.8 eV, with 1 hole between them for every 12 atoms. It is a half-metal, with its gap in the minority spin.", "The crystal comes out as a metal with its U, which suits insulators: a U favours moments, and an order of charges or orbitals that would open a gap can be missed."]}}